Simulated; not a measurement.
{"formula": "LaAu2Bi", "space_group": "Fm-3m", "property": "relaxed structure and formation energy", "method": {"name": "r²SCAN+rVV10", "program": "dft"}, "notes": ["A learned potential took the relaxation's first steps, and DFT finished it. No distortion of lower symmetry was looked for, except any that an order of spins or orbitals brings, so the crystal may be unstable against one.", "The hull is built from a list of measured and predicted phases of these elements, in the same method. Most of those were relaxed by a learned potential and then loosely by DFT, which in a few left the potential's cell as it was.", "In our tests the cohesive energies of 22 transition metals missed by 0.4 eV per atom on average, and a compound carries its elements' errors in proportion.", "Without spin–orbit coupling, which lowers free atoms of Tl, Pb, Bi and Po, the cohesive energy is too high.", "The states at the Fermi level are averaged over about 0.1 eV.", "The formation energy is relative to double hcp La, fcc Au and rhombohedral Bi.", "The relaxed crystal is itself among the listed phases, one from the Materials Project."], "values": {"formation_energy_eV_per_atom": -0.705, "energy_above_hull_meV_per_atom": 91, "cohesive_energy_eV_per_atom": 4.31, "band_gap_eV": 0.0, "states_at_fermi_level_per_eV_per_atom": 0.36, "unenhanced_sommerfeld_coefficient_mJ_per_K2_per_mol_of_atoms": 0.86, "density_g_per_cm3": 12.65, "volume_Å3_per_atom": 24.35, "magnetic_order": "none", "formation_energy_with_spin_orbit_eV_per_atom": -0.681, "band_gap_with_spin_orbit_eV": 0.0, "states_at_fermi_level_with_spin_orbit_per_eV_per_atom": 0.3, "dimensions_of_bonding": 3, "is_polar": false, "nearest_neighbours_Å": {"Au–Bi": 3.16, "La–Au": 3.16}, "neighbours": {"La": "8 Au at 3.16 Å and 6 Bi at 3.65 Å", "Au": "4 La at 3.16 Å and 4 Bi at 3.16 Å", "Bi": "8 Au at 3.16 Å and 6 La at 3.65 Å"}, "shortest_distances_of_other_pairs_Å": {"Au–Au": 3.65}, "lowest_mixture_of_other_formulas": [{"formula": "La3Au3Bi4", "space_group": "I-43d", "share_of_atoms": 0.625, "formation_energy_eV_per_atom": -0.946, "structure_is_from": "the Materials Project"}, {"formula": "LaAu6", "space_group": "C2/c", "share_of_atoms": 0.252, "formation_energy_eV_per_atom": -0.471, "structure_is_by_analogy": true}, {"formula": "La14Au51", "space_group": "P-6", "share_of_atoms": 0.123, "formation_energy_eV_per_atom": -0.695, "structure_is_from": "the Materials Project"}], "energy_above_that_mixture_meV_per_atom": 91}, "structure": {"cell": {"a": 7.304}, "sites": [["La", "4a", 0, 0, 0], ["Au", "8c", 0.25, 0.25, 0.25], ["Bi", "4b", 0.5, 0.5, 0.5]], "relaxed_in": "r²SCAN+rVV10", "before_relaxation": {"source": "a calculated one from the Alexandria database", "space_group": "Fm-3m", "cell": {"a": 7.388}, "sites": [["La", "4a", 0, 0, 0], ["Au", "8c", 0.25, 0.25, 0.25], ["Bi", "4b", 0.5, 0.5, 0.5]]}}, "notes_on_the_results": {"notes": ["The values with spin–orbit coupling rest on a further run, with no atom moved. All the others leave it out. In our tests on four compounds of Pb, formation energies lay 0.12 eV per atom below measured enthalpies on average without the coupling, and 0.03 below with it. The states vary steeply with energy near the Fermi level, so their average can be far from the density at that level itself.", "Another structure of this formula, one from OQMD in space group P6_3/mmc, lies 78 meV per atom below the crystal. That structure has a formation energy of −0.783 eV per atom and 24.9 Å³ per atom, and is listed with 8 atoms in its primitive cell. On its own mesh of k-points, that structure's gap is zero in r²SCAN+rVV10.", "No lower state came from starting with parallel or opposed spins."], "on_the_method": {"known_error": "On compounds with a large volume per atom in our tests, it missed measured formation enthalpies by 0.06 eV per atom and volumes by 1.7% on average. Its competing phases and elements may have used any of our builds. Put on one zero, their energies agreed within 0.13 meV per atom in nine of ten, but about one magnetic run in fifty ended in another state."}}, "run_times": {"relaxation_and_ground_state": ["The learned potential PET-MAD, first guess at the structure, which DFT may not use (4 atoms): 8 s on 4 vCPUs (Intel Xeon).", "r²SCAN+rVV10 single point, 9 runs: from 5 s (4 atoms, 7×7×7 k-mesh, light settings) to 25 s (8 atoms, 256 k-points, spin-polarised, light settings) on 4 vCPUs (Intel Xeon), summing to 91 s.", "r²SCAN+rVV10 relaxation (4 atoms, 7×7×7 k-mesh, 4 steps): 10 s on 4 vCPUs (Intel Xeon).", "r²SCAN+rVV10 relaxation (4 atoms, 13×13×13 k-mesh, 2 steps): 6 s on 16 vCPUs (Intel Xeon).", "r²SCAN+rVV10 single point with band energies (4 atoms, 8×8×8 k-mesh, bands at 96 k-points): 12 s on 4 vCPUs (Intel Xeon).", "r²SCAN+rVV10 single point with density of states (4 atoms, 11×11×11 k-mesh): 11 s on 4 vCPUs (Intel Xeon).", "r²SCAN+rVV10+SOC single point with density of states (4 atoms, 11×11×11 k-mesh): 9 s on 16 vCPUs (Intel Xeon).", "Together these used 13 vCPU-minutes."]}}